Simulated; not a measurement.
{"title": "The resistivity that Ta's own point defects add", "method": "Plane-wave PAW DFT, at 570 eV with a Fermi–Dirac smearing of 0.1 eV. In a small cell of 64 sites, r²SCAN relaxed each defect from one or more shaken starts with no symmetry, and the lowest end was searched for lower electronic and magnetic states in each functional but LAK, which is run without spin, and only where r²SCAN finds no moment. A moment that gains under 0.01 eV is dropped. That form, and up to two within 0.2 eV of it, were then relaxed with their symmetry held in a large cell of 216 sites at the crystal's own lattice, which chose between them. The resistivity is that of a lone defect in the infinite metal, to all orders in the large cell's self-consistent potential (on 4×4×4 k-points), and is averaged over its equivalent sites and orientations. One at.% is one defect for each 100 of the crystal's atoms. PBEsol, RPBE and LAK take the same structure, scaled to their own volume of the crystal. It's the cold, dilute limit, with no phonons, clusters or Kondo effect, and with no spin–orbit coupling unless that is named.", "our tests": "In our r²SCAN tests on about ten symmetric defects in six good metals, a denser mesh or a smearing of 0.04 eV changed the resistivity by at most 2%, and a cell of half the size by at most 4% (or 5% for one very weak scatterer). On 28 impurities' places, about twice as many fresh starts of the same kinds found nothing lower by more than about 0.01 eV, but other kinds of start often did. The functionals' spread is no bound on the error.", "lab check": "This method passed its lab check on elemental metals. The main method differed from the measured residual resistivities of 67 solutes and vacancies, in 12 elemental metals, by 30% on average, where our limit for passing is 35%. The 6 vacancies were off by a factor of 1.6 on average (5 too high), and the 12 solutes in cobalt by a factor of 1.6 on average (11 too low). The worst was a magnetic solute, too low by a factor of 4.9 in r²SCAN, but within a quarter in three other functionals. The main method differed from 6 less certain values, among them Ru's only two, by a factor of 2.3 on average. We found no measurement for Rh, Ir or a compound.", "host": {"formula": "Ta", "structure": "bcc", "space group": "Im-3m (229)", "a, b and c in r²SCAN, Å": [3.305, 3.305, 3.305]}, "defects": [{"defect": "a vacancy on the Ta site", "the added resistivity in the dilute limit, in µΩ·cm per at.%, as a mean over directions": {"r²SCAN": 6.57, "PBEsol": 6.07, "RPBE": 6.47, "LAK": 7.65}, "the methods' range, as % of their mean": 24, "that resistivity from the small cell, in r²SCAN": {"relaxed": 6.55, "with the host's atoms left on their sites": 5.0, "relaxed, with spin–orbit coupling": 6.72}, "the relaxed defect, in r²SCAN": {"nearest atoms' distances from the empty site, Å (and those of their sites in the perfect crystal)": ["8 Ta at 2.71 (2.86)"], "largest move of a host atom, Å": 0.16, "swelling of the crystal at a fixed number of sites, Å³, from the stress": -8.0}, "search": {"starts": 1}}], "series": ["The resistivity of vacancies in conductors for wiring"], "structures, in r²SCAN": {"crystal": {"primitive vectors, Å": [[-1.6527, 1.6527, 1.6527], [1.6527, -1.6527, 1.6527], [1.6527, 1.6527, -1.6527]], "atoms, Å": ["Ta 0 0 0"], "supercell, in primitive vectors": [[6, 0, 0], [0, 6, 0], [0, 0, 6]]}, "a vacancy on the Ta site": {"place in the crystal, Å": [0.0, 0.0, 0.0], "nearest atoms, from there": ["Ta 1.562 1.562 -1.562", "Ta -1.562 -1.562 1.562", "Ta 1.562 -1.562 1.562", "Ta -1.562 1.562 -1.562", "Ta -1.562 1.562 1.562", "Ta 1.562 1.562 1.562", "Ta 1.562 -1.562 -1.562", "Ta -1.562 -1.562 -1.562", "Ta 3.389 0 0", "Ta -3.389 0 0", "Ta 0 3.389 0", "Ta 0 0 3.389", "Ta 0 -3.389 0", "Ta 0 0 -3.389", "Ta 0 -3.279 3.279", "Ta 0 3.279 -3.279", "Ta -3.279 0 3.279", "Ta 3.279 3.279 0", "Ta 3.279 0 3.279", "Ta -3.279 3.279 0", "Ta 0 3.279 3.279", "Ta 0 -3.279 -3.279", "Ta 3.279 0 -3.279", "Ta 3.279 -3.279 0", "Ta -3.279 0 -3.279", "Ta -3.279 -3.279 0"]}}, "run_times": ["r²SCAN relaxation of the perfect crystal (1 atoms): 8 s on 8 vCPUs (AMD EPYC).", "r²SCAN relaxations from several starts, without symmetry, in the DFT code (63 atoms): 1,805 s on 16 vCPUs (Intel Xeon).", "r²SCAN search for lower electronic states in the DFT code (63 atoms): 2,693 s on 16 vCPUs (Intel Xeon Platinum 8488C).", "PBEsol stresses of the perfect crystal, for its volume, in the DFT code (1 atoms): 8 s on 8 vCPUs (AMD EPYC).", "PBEsol search for lower electronic states in the DFT code (63 atoms): 683 s on 16 vCPUs (Intel Xeon 6975P-C).", "RPBE stresses of the perfect crystal, for its volume, in the DFT code (1 atoms): 8 s on 8 vCPUs (AMD EPYC).", "RPBE search for lower electronic states in the DFT code, in which at least one calculation stopped for want of memory: 756 s on 16 vCPUs (Intel Xeon 6975P-C).", "RPBE search for lower electronic states in the DFT code (63 atoms): 528 s on 32 vCPUs (AMD EPYC 9755).", "r²SCAN relaxation (215 atoms): 618 s on 16 vCPUs (Intel Xeon).", "r²SCAN residual resistivity in the DFT code, in which at least one calculation stopped for want of memory: 489 s on 16 vCPUs (AMD EPYC).", "r²SCAN residual resistivity in the DFT code (215 atoms): 33 s on one H100.", "PBEsol residual resistivity in the DFT code, in which at least one calculation stopped for want of memory: 544 s on 16 vCPUs (Intel Xeon 6975P-C).", "PBEsol residual resistivity in the DFT code (215 atoms): 30 s on one H100.", "RPBE residual resistivity in the DFT code, in which at least one calculation stopped for want of memory: 539 s on 16 vCPUs (Intel Xeon 6975P-C).", "RPBE residual resistivity in the DFT code (215 atoms): 31 s on one H100.", "LAK stresses of the perfect crystal, for its volume, in the DFT code (1 atoms): 8 s on 8 vCPUs (AMD EPYC).", "LAK residual resistivity in the DFT code, in which at least one calculation stopped for want of memory: 234 s on 16 vCPUs (Intel Xeon 6975P-C).", "LAK residual resistivity in the DFT code (215 atoms): 37 s on one H100.", "r²SCAN residual resistivity in the DFT code, 2 runs (63 atoms): 228 to 301 s each on 16 vCPUs (AMD EPYC 9755, Intel Xeon).", "r²SCAN+SOC residual resistivity in the DFT code, in which at least one calculation stopped for want of memory: 606 s on 16 vCPUs (AMD EPYC).", "r²SCAN+SOC residual resistivity in the DFT code (63 atoms): 39 s on one H100.", "r²SCAN single point on the perfect supercell in the DFT code, 2 runs (64 to 216 atoms): 75 to 311 s each on 16 vCPUs (Intel Xeon, Intel Xeon 6975P-C).", "PBEsol single point on the perfect supercell in the DFT code (216 atoms): 241 s on 16 vCPUs (Intel Xeon 6975P-C).", "RPBE single point on the perfect supercell in the DFT code (216 atoms): 141 s on 16 vCPUs (AMD EPYC).", "r²SCAN stresses of the perfect crystal, for its volume, in the DFT code (1 atoms): 9 s on 8 vCPUs (AMD EPYC)."]}